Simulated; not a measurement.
{"material": "amorphous In₇₀Mg₃₀ oxide", "nominal_atomic_percent": {"In": 29.79, "Mg": 12.77, "O": 57.45}, "how_its_cells_were_made": "The learned potential PET-MAD-S 1.6 cooled 6 melts of about 101 atoms (starting temperature 3000 to 3600 K) at 68 to 210 K/ps, with its pressure corrected to DFT's, to 45% of their starting temperature, and then to 300 K in a few ps. VASP, in r²SCAN+rVV10 without spin, then relaxed each glass's atoms and volume at 0 K. Springs kept the hot anions from pairing. So fast a quench leaves more disorder than a real glass has, and the composition may really crystallise or unmix.", "cell": "Number 5 of 6. One cell's values scatter about the glass's.", "atoms_in_the_cell": {"In": 30, "Mg": 12, "O": 57}, "structure": {"method": "A learned potential's quench, last relaxed in r²SCAN+rVV10 by our DFT code.", "cubic_cell_side_angstrom": 10.837, "positions_angstrom": {"In": [[0.51, 2.44, 8.64], [2.72, 4.09, 1.88], [6.21, 2.5, 8.73], [5.98, 9.79, 9.56], [8.87, 0.31, 9.02], [2.67, 1.21, 3.19], [2.14, 7.15, 2.05], [0.08, 9.97, 2.54], [7.94, 4.97, 5.11], [2.48, 9.86, 10.82], [5.39, 5.56, 2.49], [10.78, 5.05, 0.11], [5.54, 5.79, 7.23], [0.32, 5.81, 8.0], [2.12, 3.57, 5.97], [3.05, 4.67, 9.56], [8.26, 7.75, 7.27], [10.71, 6.88, 5.14], [0.19, 1.98, 1.07], [10.61, 0.68, 5.76], [10.55, 8.21, 10.33], [3.4, 0.42, 7.75], [10.63, 4.28, 3.39], [7.05, 0.42, 6.4], [8.29, 7.1, 2.21], [5.22, 3.12, 5.38], [3.03, 8.04, 7.73], [7.83, 3.56, 0.79], [2.61, 9.31, 4.82], [8.12, 10.79, 1.25]], "Mg": [[7.39, 6.41, 10.35], [0.38, 9.06, 7.51], [5.66, 10.82, 3.85], [8.45, 9.41, 4.54], [8.14, 1.88, 3.69], [5.53, 1.19, 1.08], [8.32, 4.54, 8.13], [5.71, 7.93, 4.84], [5.32, 8.8, 1.67], [2.84, 6.21, 5.04], [4.41, 7.05, 10.52], [3.2, 1.87, 10.63]], "O": [[6.57, 9.62, 5.08], [6.9, 0.73, 10.25], [4.37, 9.46, 8.36], [6.39, 1.57, 4.66], [1.38, 7.16, 6.74], [2.14, 9.91, 6.72], [3.92, 2.29, 1.75], [3.33, 2.2, 4.98], [3.97, 4.8, 6.07], [6.15, 7.51, 2.94], [4.29, 0.09, 10.75], [6.21, 4.42, 4.0], [7.21, 2.0, 1.87], [6.66, 4.02, 6.88], [10.08, 4.33, 9.05], [0.98, 5.45, 1.92], [6.86, 6.76, 5.84], [1.06, 10.78, 4.21], [8.95, 9.03, 2.69], [1.26, 2.81, 2.86], [2.12, 1.12, 9.15], [9.14, 9.76, 10.6], [3.43, 5.73, 3.19], [9.67, 8.57, 5.8], [4.38, 3.03, 9.54], [7.96, 1.75, 7.77], [7.11, 5.5, 1.3], [9.27, 6.69, 0.32], [10.06, 1.71, 10.1], [1.45, 7.81, 3.94], [7.46, 9.68, 7.97], [7.28, 4.01, 9.75], [9.09, 3.38, 4.41], [9.31, 6.1, 3.72], [3.84, 10.28, 3.5], [6.25, 10.41, 2.05], [4.02, 5.36, 0.62], [1.37, 6.17, 9.9], [0.85, 8.61, 1.19], [3.56, 8.24, 0.98], [0.55, 2.37, 6.53], [1.71, 3.35, 0.04], [3.92, 7.78, 5.65], [10.42, 10.8, 7.68], [8.77, 0.43, 4.96], [9.79, 3.74, 1.42], [6.13, 8.02, 10.76], [9.4, 5.68, 6.6], [4.1, 6.42, 8.67], [9.7, 0.85, 2.29], [1.79, 4.16, 7.97], [7.23, 6.35, 8.46], [5.17, 1.34, 7.21], [1.62, 0.41, 1.37], [1.57, 8.89, 9.24], [1.12, 5.09, 4.9], [10.03, 7.69, 8.42]]}}, "density": {"method": "The volume that VASP's r²SCAN+rVV10 gave after the learned potential's quench.", "known_error": "It was 4% from the measured density (root mean square) in 45 oxide glasses and dense films.", "g_per_cm3": 6.06}, "thermal_conductivity": {"method": "Calculated by the harmonic theory of Allen and Feldman, in r²SCAN+rVV10 without spin, by our plane-wave PAW DFT code. That relaxed the cell's atoms again at its volume, to 0.003 eV/Å, and found its force constants by perturbation theory, at 500 eV and Γ. They were interpolated to 4×4×4 wavevectors, with the long-ranged forces of the Born charges. A mode's diffusivity sums its couplings to the others by the heat flux, and we gave that sum's delta function a Gaussian's standard deviation of 1.1 meV, which is four spacings of the lower half of the modes. The modes have Bose–Einstein statistics, and the structure is frozen at every temperature. Anharmonicity, the long free paths of sound waves, any electrons' heat and a film's interfaces are left out.", "known_error": "It usually reads low, and it failed its check on films. For about 55 bulk oxide glasses at room temperature, it gave a median 0.8 of the measured value, and 0.65 to 1.1 for eight in ten. About a quarter of those were measured as diffusivities, which we multiplied by our own heat capacities. For 19 oxide and nitride films the median was 0.8 too, but that range was 0.5 to 1.6, and it predicted the changes between one laboratory's films no better than assuming none. In–Zn and In–Ga–Zn oxides read 0.45 to 0.75, and no oxide of Hf or Zr could be checked. Other temperatures are nearly unchecked, and the cold values can be much lower still, as Si₃N₄'s was at 100 K.", "cautions": ["Some of these results are doubtful; see the notes after them."], "at_300_k_w_per_m_k": 0.818, "along_x_y_and_z_at_300_k_w_per_m_k": [0.831, 0.8, 0.823], "by_temperature_w_per_m_k": {"100 K": 0.437, "150 K": 0.589, "200 K": 0.695, "250 K": 0.768, "300 K": 0.818, "400 K": 0.878, "500 K": 0.91, "600 K": 0.929}, "notes_on_the_results": {"cautions": ["In this cell, the Bragg reflections are near or over our limit for a glass, so there may be some crystalline order."]}}, "dielectric_response": {"method": "Perturbation theory in r²SCAN+rVV10 by our DFT code, on a shifted 2×2×2 mesh, with the ions' part from the harmonic modes at Γ. One soft mode can dominate that part in a cell.", "known_error": "These weren't themselves checked against measurements. In 356 oxide cells both constants were a median 2% above those of a method in VASP, whose static constant erred by about 25% against measured oxides. That one was 1.6 to 1.8 times too high for five of nine films with much La or Zr, and only 0.4 to 0.6 of the four highest measured constants, those of Nb₂O₅, SrTa₂O₆, LaLuO₃ and a bismuth borate.", "electronic_dielectric_constant": 4.11, "static_dielectric_constant": 16.5, "mean_born_charges_e": {"In": 3.18, "Mg": 2.04, "O": -2.1}}, "notes_on_the_results": {"remarks": ["2 of the 6 melts showed Bragg peaks at first, and ended amorphous only when cooled again, faster."]}, "run_times": ["r²SCAN+rVV10 relaxation, perturbation theory with a field and Allen–Feldman sums in our DFT code (99 atoms): 668 s on 16 vCPUs (AMD EPYC)."]}